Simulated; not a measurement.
{"formula": "Si3N4", "space_group": "P31c", "property": "point defect", "of": {"defect": "P on N's site", "site": ["N", "6c", 0.0034, 0.6852, 0.0386]}, "method": {"name": "r²SCAN supercell at one k-point, searched from several starting structures in PBEsol, corrected for its size, and set against HSE06's band edges", "program": "VASP 6.6.1, with our DFT code for the band edges and the permittivity, and pydefect 0.10.1 for the correction", "known_error": "This sort of defect wasn't checked systematically, but donors' levels deeper than 0.1 eV were 0.4 eV from measured ones on average, and anion vacancies' 0.6 eV; formation energies were 0.5 eV off for Schottky and Frenkel pairs, nearly all in halides, and a like calculation of neutral oxygen vacancies was 0.8 eV off."}, "notes": ["N₂ is taken as no richer than at 1000 K and 1 bar, and all else is at 0 K.", "The remaining notes are on the crystal's structure and ground state.", "The gap in r²SCAN is typically 20 to 30% too narrow, by our tests."], "caution": "Some of these results are doubtful; see the notes after them.", "values": {"host_band_gap_eV": 6.13, "stable_charges": [2, 1, 0, -2], "transition_levels": [{"charges": "+2/+1", "above_valence_band_eV": 0.42, "below_conduction_band_eV": 5.71}, {"charges": "+1/0", "above_valence_band_eV": 1.13, "below_conduction_band_eV": 5.01}, {"charges": "0/-2", "above_valence_band_eV": 5.09, "below_conduction_band_eV": 1.04}], "formation_energy_with_fermi_level_at_valence_band_top_eV": {"+4": 2.11, "+3": 1.74, "+2": 1.52, "+1": 1.94, "0": 3.07, "-1": 8.59, "-2": 13.26, "-3": 19.71, "-4": 25.74}, "formation_energy_with_fermi_level_in_mid_gap_eV": 3.07, "growth_for_these_energies": {"favours_the_defect": "most", "chemical_potentials_from_elements_at_0_K_eV": {"P": -0.11, "N": -2.05}, "in_equilibrium_with": ["solid SiP from the Materials Project", "solid SiP₂ from the Materials Project"]}, "unpaired_electrons": {"+2": 0, "+1": 1, "0": 0, "-2": 0}, "capture_of_a_carrier": {"charge_before": -2, "captures": "hole", "zero_phonon_line_eV": 4.67, "relaxation_energy_eV": 1.46, "mean_phonon_energy_meV": 82, "huang_rhys_factor": null, "classical_barrier_to_nonradiative_capture_eV": 1.78, "emission_peak_if_radiative_eV": 3.22, "emission_width_at_300_K_eV": 0.85}}, "structure": {"cell": {"a": 7.752, "c": 5.62}, "sites": [["Si", "6c", 0.082, 0.5125, 0], ["Si", "6c", 0.0863, 0.8329, 0.2921], ["N", "2a", 0, 0, 0.2927], ["N", "2b", "1/3", "2/3", 0.9444], ["N", "6c", 0.0034, 0.6852, 0.0386], ["N", "6c", 0.0455, 0.3902, 0.2727]], "relaxed_in": "r²SCAN", "starting_structure": "a calculated one from the Materials Project"}, "ground_state": {"method": "r²SCAN", "program": "our DFT code", "energy_above_hull_meV_per_atom": 0, "magnetic_order": "none"}, "notes_on_the_results": {"notes": ["Charges from +4 to −4 were calculated, in a supercell of 84 atoms whose images lie 9.6 Å apart. There, at one mean-value k-point, away from Γ, VASP relaxed 115 defect structures with PBEsol, and then, with r²SCAN, the best at each charge that the defect held. A relaxation stops, often at its first step in the second functional, once it is predicted to gain under 4 meV more in the first or 8 meV in the second, and that gain is counted. One that runs out of steps may have up to 50 meV left. The size correction (after Kumagai and Oba) uses a static permittivity of 7.6 to 7.8 by axis. Each of three sites of N had its own search through the charges. The numbers here are for the site N3, on which the defect costs least in r²SCAN, to within 0.1 eV, in mid-gap. Of the four sites that N has, only three were calculated.", "Aligned by the mean electrostatic potential, HSE06's valence-band top lies 0.70 eV below r²SCAN's, and its conduction-band bottom 0.10 eV above r²SCAN's, whose gap is 5.33 eV with the supercell's settings. Unless it is said below, a deep level stays put while those edges move, so its depth changes by that edge's shift.", "With r²SCAN, VASP also ran the states that are stable or nearly so in a larger supercell, of 168 atoms whose images lie 13.4 Å apart, but at a charge of +3, a carrier that was held in the first cell didn't stay localised there. So they all keep the first cell's energies, of which that state's is less sure than usual.", "The level (0/−2) takes more than one electron at once (negative U), and there the charge −1 lies 0.42 eV higher.", "At a charge of 0, it has 3 Si at 2.07 to 2.12 Å, where N had 3 Si at 1.73 Å, and lies 0.6 Å off the site. At a charge of +1, with one unpaired electron and 54% of the atoms' spin on one P, it has 3 Si at 2.11 to 2.14 Å, where N had 3 Si at 1.73 Å, and lies 0.5 Å off the site. At a charge of +2, it has 1 N at 1.96 Å and 2 Si at 2.14 to 2.19 Å, where N had 3 Si at 1.73 Å, and lies 1.0 Å off the site. At a charge of −2, it has 3 Si at 2.06 to 2.31 Å, where N had 3 Si at 1.73 Å, and lies 0.5 Å off the site, and one Si atom has moved 0.7 Å away from the defect's site.", "At a charge of −4 it or the atoms near it can rearrange, but the best such structure that was found misses being stable by 0.21 eV where it comes nearest: it has 3 Si at 2.24 to 2.40 Å and 2 N at 2.66 to 2.69 Å, where N had 3 Si at 1.73 Å and 1 N at 2.88 Å, and lies 1.9 Å off the site.", "At a charge of −2 the defect can capture a hole from the valence-band top, which frees 4.67 eV. The atoms then move, by 5.6 amu^½ Å in mass-weighted distance, and give 1.46 eV to phonons, so the emission peaks at 3.22 eV. Of that relaxation, 0.16 eV is the correction for the cell's size, mostly for the ions' polarisation beyond it. The motion and its forces are only those within the cell. By the forces that set off that motion, the phonons' mean energy is 82 meV, and so the Huang–Rhys factor is 18. That makes the band 0.82 eV wide at half its height in the cold, and 0.85 eV at 300 K. The two states' parabolas cross 1.8 eV up, which is the classical barrier to capture without light. Any error in HSE06's gap passes into these energies. This capture is at the level (−1/−2), 4.67 eV above the valence-band top and 1.46 eV below the conduction-band bottom. That isn't among the levels above, since the state at a charge of −1 misses being stable by 0.42 eV where it comes nearest. In that state, with one unpaired electron and 56% of the atoms' spin on one Si, one P and one N, it has 3 Si at 2.08 to 2.24 Å, where N had 3 Si at 1.73 Å, and lies 1.0 Å off the site. Stiff modes rule the phonons' mean energy, and far softer ones the atoms' motion, so that Huang–Rhys factor can't be trusted. The hole is taken from its band's edge, though by this method it first traps itself in this crystal, by perhaps 0.29 eV, which would lower the zero-phonon line by as much. In our tests in GaN, this method's emission peaks were 0.15 to 0.9 eV too low.", "The levels on the other sites are only for information, and are from r²SCAN's energies, counted from HSE06's valence-band top. On N4 it costs 0.02 eV more in mid-gap, and has (+2/+1) at 0.22 eV; (+1/0) at 1.43 eV; (0/−2) at 5.45 eV; (−2/−3) at 5.51 eV. On N1 it costs 0.82 eV more in mid-gap, and has (+2/+1) at 1.88 eV; (+1/0) at 2.29 eV; (0/−2) at 5.56 eV.", "At a charge of +4 and +3, where it isn't stable, the last carriers may be the band's own, which only so small a cell holds near the defect. The size correction reaches 4.1 eV, so the energy at a charge of +4, +3, −3 and −4 is less sure. The level (+2/+1) lies inside r²SCAN's own valence band, and would leave the gap if it moved with that edge to HSE06's. By this method, the last hole at a charge of +2 is bound hardly more deeply, if at all, than one that traps itself in the perfect crystal, which gains perhaps 0.29 eV with its self-interaction avoided. So it may belong or pass to the host, and that charge may not be stable. An electron that might trap itself beside it wasn't sought. Only the nearest neighbours are listed, so longer bonds may be left out. An element's sites are numbered in the order in which the structure lists them. HSE06 often makes so wide a gap too narrow, by a few tenths of an eV or, in the widest, by over 2 eV, so levels may lie further from one edge or both than is given, and one just inside the true gap may be missed. The edges' error also passes into the formation energies of charged states, and of those with a shallow or localised carrier.", "Another form of this crystal is 3 meV per atom lower, so this one may be unstable to a distortion that this supercell can't hold."]}, "run_times": {"this_property": ["Our DFT code, r²SCAN single point (28 atoms, 36 k-points): 8 s on 4 vCPUs (AMD EPYC).", "Our DFT code, HSE06 single point with band energies (28 atoms, 24 k-points, bands at 1 k-point): 51 s on 16 vCPUs (AMD EPYC).", "Our DFT code, r²SCAN single point with band energies (28 atoms, 80 k-points, bands at 4 k-points): 10 s on 4 vCPUs (AMD EPYC).", "Our DFT code, r²SCAN DFPT Γ-point phonons, permittivity and Born charges with their ground state (28 atoms, 36 k-points, 36-point k-mesh for the density and further k-points of its own for the field's response): 52 s on 16 vCPUs (AMD EPYC).", "pydefect, finite-size charge corrections, 137 runs: 2 to 4 s each on 4 vCPUs, summing to 5.1 min.", "Its runs, timed or not, include those on the perfect crystal, and any on an element, but not those behind its hull of competing phases."]}}